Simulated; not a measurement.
{"formula": "NaH2AsO4·H2O", "space_group": "P2_12_12_1", "property": "effective masses", "method": {"name": "r²SCAN without spin–orbit coupling or phonons, as the bare bands' conductivity masses, averaged over each edge's carriers at 300 K", "program": "The DFT code and BoltzTraP2 26.3.1", "known_error": "We have no test on bands as narrow as its holes', whose masses depend strongly on the functional, and whose real carriers often hop as small polarons, while in our tests the electrons' masses of 12 semiconductors were 8% off HSE06's."}, "notes": ["A carrier's mass is the harmonic mean over directions.", "The distance to the next band is the least at one k-point, among the states within 0.1 eV of the edge.", "Coordinates of k are in the reciprocal axes of the conventional cell.", "The remaining notes are on the crystal's structure and ground state.", "The gap in r²SCAN is typically 20 to 30% too narrow, by our tests."], "structure": {"cell": {"a": 5.114, "b": 8.41, "c": 10.295}, "sites": [["Na", "4a", 0.0768, 0.0948, 0.0915], ["H", "4a", 0.0408, 0.5076, 0.8012], ["H", "4a", 0.0565, 0.4487, 0.0492], ["H", "4a", 0.1402, 0.8835, 0.3499], ["H", "4a", 0.179, 0.2684, 0.3922], ["As", "4a", 0.0838, 0.3051, 0.6588], ["O", "4a", 0.0721, 0.8648, 0.4373], ["O", "4a", 0.172, 0.3929, 0.5211], ["O", "4a", 0.1759, 0.4202, 0.7896], ["O", "4a", 0.1975, 0.1229, 0.6856], ["O", "4a", 0.2452, 0.1971, 0.3219]], "relaxed_in": "r²SCAN", "starting_structure": "a calculated one from the Open Quantum Materials Database"}, "values": {"electron_mass_mₑ": 0.53, "electron_masses_by_direction_mₑ": {"along a": 0.51, "along c": 0.52, "along b": 0.56}, "electron_density_of_states_mass_mₑ": 0.52, "effective_density_of_conduction_states_at_300_K_per_cm3": 9.4e+18, "conduction_bottom_at": "Γ", "distance_to_the_next_conduction_band_eV": 1.18, "hole_mass_mₑ": 22, "hole_masses_by_direction_mₑ": {"along a": 11, "along b": 33, "along c": 49}, "hole_density_of_states_mass_mₑ": 21, "effective_density_of_valence_states_at_300_K_per_cm3": 2.4e+21, "valence_top_at": "zone-boundary point k = (0.5, 0, 0.5)", "distance_to_the_next_valence_band_eV": 0.0}, "ground_state": {"method": "r²SCAN", "program": "dft", "energy_above_hull_meV_per_atom": 0, "magnetic_order": "none"}, "notes_on_the_results": {"notes": ["Two bands meet at the valence top, to within 5 meV."]}, "run_times": {"this_property": ["r²SCAN single point with band energies, 5 runs (44 atoms, 24 k-points): from 16 s (bands at 30 k-points) to 87 s (bands at 320 k-points) on 16 vCPUs (AMD EPYC), summing to 4.6 min.", "r²SCAN single point with band energies (44 atoms, 24 k-points, bands at 1 k-point): 24 s on 4 vCPUs (AMD EPYC).", "BoltzTraP2, band interpolation and Boltzmann transport (44 atoms, 11 bands, 237 irreducible k-points): 5 s on 4 vCPUs (AMD EPYC).", "Together these used 76 vCPU-minutes."]}}